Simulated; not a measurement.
{"formula": "CuGaS2", "space_group": "I-42d", "property": "thermal expansion", "method": {"name": "the quasi-harmonic approximation to first order (Grüneisen's relation), by finite displacements in r²SCAN", "program": "The DFT code for the forces and stresses, with our own scripts for the phonons and their sums", "known_error": "In our test of r²SCAN on 31 insulators without moments, mostly simple and all bonded in three dimensions, the mean coefficient near 300 K was typically 9% from the measured one, and nine in ten were within 20%, while the seven whose axes were compared, all uniaxial, were typically 1 × 10⁻⁶/K off along an axis and 4 at worst, which a crystal that expands more may exceed."}, "notes": ["The phonons are frozen waves at 3 special wavevectors, in supercells of up to 32 atoms, with the crystal pulled and pushed by up to 0.8%.", "The modes and the stiffness are kept as at 0 K, so above 300 K a real crystal's coefficient usually rises further than these do.", "The full quasi-harmonic approximation, which lets the crystal soften as it swells and here, as a simplification, takes each frequency as a straight line in the strain, tends to overshoot in insulators.", "The listed modes are at the volume of 0 K, and their Grüneisen parameters are for pressure from all sides. A single mode's is less sure than a group's, above all at a low frequency.", "Left out are defects, melting and other changes of phase, and any anharmonicity beyond the modes' shift with strain.", "A mean coefficient is over the directions, and at one temperature unless a range is named. The bulk moduli are Reuss's bound. Those at 0 and 300 K are the static lattice's at those temperatures' volumes, so they have only the softening that comes from swelling. The modes are grouped by frequency, and their Grüneisen parameters are weighted by heat capacity. Those, the thermal pressures and any compliances are at the volume of 0 K with zero-point motion, and the mean coefficient is the thermal pressure over three times the modulus there.", "Wavevectors q are in the reciprocal axes of the conventional cell.", "The remaining notes are on the crystal's structure and ground state.", "r²SCAN puts Cu's and Ag's filled d levels too high, so such a compound's gap is typically 0.6 to 1.1 eV too narrow, and can close."], "structure": {"cell": {"a": 5.319, "c": 10.511}, "sites": [["Cu", "4a", 0, 0, 0], ["Ga", "4b", 0, 0, 0.5], ["S", "8d", 0.25, 0.25, 0.125]], "relaxed_in": "r²SCAN", "starting_structure": "a measured one from the Crystallography Open Database"}, "values": {"mean_linear_expansion_at_300_K_1e-6_per_K": 9.4, "expansion_by_axis_at_300_K_1e-6_per_K": {"a": 10.6, "b": 10.6, "c": 6.9}, "thermal_pressure_by_axis_at_300_K_MPa_per_K": {"a": 2.4, "b": 2.4, "c": 2.3}, "compliances_at_0_K_per_TPa": {"S11 + S12": 9.77, "S13": -5.68, "S33": 15.1}, "mean_linear_expansion_by_temperature_1e-6_per_K": {"100 K": 4.2, "200 K": 8.0, "300 K": 9.4, "400 K": 10.0, "500 K": 10.2, "700 K": 10.5, "1000 K": 10.6, "1300 K": 10.7}, "mean_linear_expansion_from_300_to_1000_K_1e-6_per_K": 10.3, "fully_quasi_harmonic_expansion_at_300_K_1e-6_per_K": 9.8, "mean_gruneisen_parameter_at_300_K": 1.18, "mean_frequency_by_third_of_the_modes_cm-1": {"lowest": 88, "middle": 216, "highest": 343}, "gruneisen_parameter_by_third_of_the_modes": {"lowest": 0.4, "middle": 1.8, "highest": 1.5}, "part_of_mean_expansion_by_third_of_the_modes_1e-6_per_K": {"lowest": 1.2, "middle": 4.8, "highest": 3.4}, "thermal_pressure_at_300_K_MPa_per_K": 2.4, "zero_point_swelling_percent_of_volume": 0.59, "volume_at_300_K_Å3_per_atom": 18.79, "density_at_300_K_g_per_cm3": 4.36, "static_bulk_modulus_GPa": 86, "bulk_modulus_at_0_K_GPa": 84, "bulk_modulus_at_300_K_GPa": 82, "heat_capacity_at_constant_pressure_at_300_K_J_per_K_mol_atoms": 22.7, "specific_heat_at_300_K_J_per_g_K": 0.459, "calculated_wavevectors": [{"at": "q = (0, 0, 1/2)", "percent_of_zone": 25.0, "modes_as_cm-1_and_gruneisen_parameter": [[50, 0.1], [50, 0.1], [76, 1.6], [83, 0.1], [83, 0.1], [101, 1.1], [103, 0.5], [110, 0.2], [110, 0.2], [171, 1.96], [171, 1.96], [184, 1.07], [263, 2.27], [263, 2.27], [268, 2.0], [290, 1.82], [318, 1.5], [328, 1.48], [328, 1.48], [339, 1.45], [348, 1.5], [348, 1.5], [359, 1.35], [381, 1.25]]}, {"at": "q = (1/2, 0, 0)", "percent_of_zone": 50.0, "modes_as_cm-1_and_gruneisen_parameter": [[74, 0.1], [77, 0.2], [77, 0.1], [83, 0.0], [100, 0.6], [103, 1.4], [112, 1.2], [114, 0.8], [135, 1.6], [159, 1.4], [170, 1.47], [179, 1.14], [254, 2.36], [271, 2.11], [276, 2.09], [278, 1.9], [301, 1.66], [320, 1.46], [339, 1.52], [341, 1.42], [356, 1.31], [359, 1.5], [363, 1.37], [364, 1.39]]}, {"at": "q = (1/2, 1/2, 1/2)", "percent_of_zone": 25.0, "modes_as_cm-1_and_gruneisen_parameter": [[72, -0.2], [72, -0.2], [77, -0.1], [77, -0.1], [87, 0.6], [87, 0.6], [99, 0.2], [99, 0.2], [155, 1.9], [155, 1.9], [178, 1.36], [178, 1.36], [258, 2.31], [258, 2.31], [277, 1.9], [277, 1.9], [320, 1.58], [320, 1.58], [337, 1.5], [337, 1.5], [354, 1.37], [354, 1.37], [359, 1.43], [359, 1.43]]}]}, "measured": ["The measured bulk modulus is 96 GPa (quoted by Romero et al., arXiv:1102.0819, 2011).", "Measured: bulk modulus 96 GPa.", "Measured: bulk modulus 94 GPa (chalcopyrite).", "Measured: density 4.35 g/cm³ (gallite, calculated from X-ray cell).", "Measured: density 4.4 g/cm³ (gallite).", "Measured: density 4.29 g/cm³ (chalcopyrite).", "Measured: heat capacity 89.2 J/(mol K) (single crystal).", "Measured: heat capacity 89.2 J/(mol K), or 22.3 J/(K·mol of atoms) (single crystal).", "Measured: linear thermal expansion coefficient 7.7 10⁻⁶/K.", "Measured: linear thermal expansion coefficient 8 10⁻⁶/K (chalcopyrite, 295 K, X-ray diffraction).", "Measured: linear thermal expansion coefficient 6.9 10⁻⁶/K (tetragonal, along c).", "Measured: linear thermal expansion coefficient 8.83 10⁻⁶/K (295 K, quoted from Yamamoto et al. 1979).", "Measured: volume 18.75 Å³/atom (diffraction).", "Measured: volume 18.72 Å³/atom (diffraction)."], "ground_state": {"method": "r²SCAN", "program": "dft", "energy_above_hull_meV_per_atom": 0, "magnetic_order": "none"}, "notes_on_the_results": {"notes": ["As a check, a set that samples the zone more coarsely (2 special wavevectors, in supercells of up to 16 atoms) gives a mean coefficient of 9.2 × 10⁻⁶/K and a mean Grüneisen parameter of 1.16. Along an axis the two sets' coefficients differ by up to 0.3 × 10⁻⁶/K. Both sets were chosen by the learned potentials PET-OMAD and PET-MAD, which give 8.6 and 8.5 × 10⁻⁶/K for the mean coefficient, on structures that the potentials relaxed and DFT didn't.", "In the coarser set of wavevectors, the Grüneisen parameters of the groups of modes differ by up to 0.10, and their mean frequencies by up to 1%.", "Modes with a negative Grüneisen parameter cancel under 1% of what the rest adds to the mean coefficient. In the coarser set that share is 3%.", "In DFT the crystal has no imaginary mode at the wavevectors that were calculated for these numbers, near the volume that zero-point motion gives it. It is stable throughout the zone in the learned potentials PET-OMAD, PET-MAD and PET-OMat, on structures that the potentials relaxed and DFT didn't.", "A separate calculation of its harmonic spectrum, by frozen waves, found no imaginary mode at its own wavevectors."]}, "run_times": {"this_property": ["The learned potential PET-OMAD, relaxation, and quasi-harmonic phonons in supercells (8-atom unit cell): 1.9 min on 4 vCPUs (AMD EPYC).", "The learned potential PET-MAD, relaxation, and quasi-harmonic phonons in supercells (8-atom unit cell): 2.6 min on 4 vCPUs (AMD EPYC).", "The learned potential PET-OMat, relaxation, and quasi-harmonic phonons in supercells (8-atom unit cell): 1.8 min on 4 vCPUs (AMD EPYC).", "r²SCAN single point, 12 runs (8 atoms, 147 k-points): 8 to 13 s each on 4 vCPUs (AMD EPYC), summing to 2.2 min.", "r²SCAN single point, 132 runs: from 10 s (16 atoms, 80 k-points) to 61 s (32 atoms, 48 k-points) on 16 vCPUs, summing to 48 min.", "Together these used 13 vCPU-hours."]}}